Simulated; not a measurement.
{"series": "CCCHCCC* → CCHCC* + C2* on IrAl(110)", "what_changes": "the layer that covers the face", "about": "These values are gathered from the members' own records, and the series may have further members that aren't given here. A pair of members is compared in the methods that have both. The methods disagree on it if two put it in opposite orders, each by more than any stated margin, and it's otherwise too close to tell if one is within that margin. Signs are counted likewise. A percentage is null where the mean size is within the margin. Agreement between methods doesn't show that they're right.", "quantities": [{"quantity": "the top above the reactants, in eV", "methods_and_checks": ["Plane-wave PAW DFT. rev-vdW-DF2 made the structures and vibrations, from starts that learned potentials proposed, and r²SCAN+rVV10, optB88-vdW and RPBE are single points on those structures. optB88-vdW is close kin to rev-vdW-DF2, so their agreement shows little. RPBE has no dispersion, so it binds large fragments too weakly, to the slab and to each other. A star marks what is adsorbed. Energies are electronic, with no zero-point energy unless they say so. PET-MAD ran with D3 dispersion. A covered cell keeps its whole layer, and no barrier to getting through that is counted. Against 15 barriers of small molecules on Ru, Rh, Ir and NiAl, derived from measurements (three are those of functionals that match molecular beams, one of them RPBE), the mean absolute error was 0.41 eV (46% of the mean size) in rev-vdW-DF2, 0.50 (55%) in r²SCAN+rVV10, 0.35 (39%) in optB88-vdW and 0.16 (18%) in RPBE. On average rev-vdW-DF2 put the 7 from the gas 0.56 eV (77%) too low, the 5 splittings on the surface 0.29 eV (31%) too low and the 3 recombinations 0.28 eV (22%) too high. In rev-vdW-DF2, 29 differences between them of over 0.2 eV (0.87 on average) were 58% off, and 86% had the right sign. So rev-vdW-DF2 missed our pass mark (0.2 eV and 25%, with differences under 50% off and 85% right in sign). RPBE met it. Trends between faces are barely tested. No measured case had a halogen, a precursor or a large ligand, or was on Mo or a silicide. That check is of clean faces. Among spectators only two values were checked, water's binding among O on Ru and CO's barrier to burning among O on Rh (with 0.44 of a layer, against the measured 0.5), and the mean absolute error was 0.18 eV (20% of the mean size) in rev-vdW-DF2, 0.33 (37%) in r²SCAN+rVV10, 0.18 (21%) in optB88-vdW and 0.27 (30%) in RPBE. These are too few for a pass."], "members": [{"member": "none", "rev-vdW-DF2": 1.44, "r²SCAN+rVV10": 1.42, "optB88-vdW": 1.49, "RPBE": 1.6}, {"member": "Al*, 16 in the cell, or 15.6 a nm²", "note": "Its own record lists doubts.", "rev-vdW-DF2": 1.91, "r²SCAN+rVV10": 1.66, "optB88-vdW": 2.05, "RPBE": 2.0}], "agreement": {"margin": 0.05, "all methods but RPBE": {"on_each_member's_sign": {"agree": 2, "disagree": 0}, "on_each_pair's_order": {"agree": 1, "disagree": 0}}, "all methods": {"on_each_member's_sign": {"agree": 2, "disagree": 0}, "on_each_pair's_order": {"agree": 1, "disagree": 0}}, "r²SCAN+rVV10 against rev-vdW-DF2": {"on_each_member's_sign": {"agree": 2, "disagree": 0}, "on_each_pair's_order": {"agree": 1, "disagree": 0}, "mean_difference": -0.135, "mean_absolute_difference_as_percent_of_the_mean_size": 8.1, "mean_absolute_difference_in_changes_between_members_as_percent_of_their_mean_size": 48.9}, "optB88-vdW against rev-vdW-DF2": {"on_each_member's_sign": {"agree": 2, "disagree": 0}, "on_each_pair's_order": {"agree": 1, "disagree": 0}, "mean_difference": 0.095, "mean_absolute_difference_as_percent_of_the_mean_size": 5.7, "mean_absolute_difference_in_changes_between_members_as_percent_of_their_mean_size": 19.1}, "RPBE against rev-vdW-DF2": {"on_each_member's_sign": {"agree": 2, "disagree": 0}, "on_each_pair's_order": {"agree": 1, "disagree": 0}, "mean_difference": 0.125, "mean_absolute_difference_as_percent_of_the_mean_size": 7.5, "mean_absolute_difference_in_changes_between_members_as_percent_of_their_mean_size": 14.9}}}]}